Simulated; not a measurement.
{"formula": "MgCdGe2P4", "space_group": "I-4", "property": "vacancy", "of": {"defect": "P vacancy", "charge": 0}, "method": {"name": "r²SCAN supercell, relaxed in a fixed cell", "program": "dft", "known_error": "In 25 pure metals the vacancy's energy was 0.3 eV from the measured one on average and up to 1.1 eV off, and five vacancies other than O's in compounds with a gap were 0.2 to 1.1 eV too low; no alloy or metallic compound was checked, and of magnetic compounds only two oxides, whose O vacancies were 0.3 and 0.9 eV too high."}, "notes": ["It is in a supercell of 64 atoms that repeats every 11.5 Å.", "In the compound the chemical potential of P is at most its element's, and wherever it is lower, the vacancy costs less by as much.", "Only the neutral defect was calculated, though in a crystal with a gap a charged one may cost less.", "The remaining notes are on the crystal's structure and ground state.", "The gap in r²SCAN is typically 20 to 30% too narrow, by our tests."], "structure": {"cell": {"a": 5.76, "c": 10.725}, "sites": [["Mg", "2a", 0, 0, 0], ["Cd", "2c", 0, 0.5, 0.25], ["Ge", "2b", 0, 0, 0.5], ["Ge", "2d", 0, 0.5, 0.75], ["P", "8g", 0.218, 0.2529, 0.6233]], "relaxed_in": "r²SCAN", "starting_structure": "a calculated one from the Open Quantum Materials Database"}, "values": {"formation_energy_with_its_atom_put_in_its_element_eV": 2.25, "the_same_with_no_atom_moved_eV": 2.62, "element_as": "black P (space group Cmce; measured enthalpies usually start from red P or else from white P, which lies higher)", "change_of_net_moment_muB": 1.0}, "ground_state": {"method": "r²SCAN", "program": "dft", "energy_above_hull_meV_per_atom": 0, "magnetic_order": "none"}, "notes_on_the_results": {"notes": ["Relaxing moves the nearest atoms: 2 Ge by 0.22 Å inwards on average; 1 Mg by 0.21 Å inwards; 1 Cd by 0.28 Å outwards. The only distance that shortens by 0.4 Å or more, to under 3.6 Å, is Ge–Mg, from 3.93 to 3.45 Å.", "The crystal's gap in r²SCAN is 1.76 eV, and the vacancy leaves 1.0 electrons in it, about 0.3 eV above the valence band, and 1.0 empty states in it, about 0.7 eV above the valence band.", "A learned potential (PET-OMat) gave DFT its first guess, and found no other low minimum by pushing the atoms around this vacancy."]}, "run_times": {"this_property": ["The learned potential PET-OMat, relaxations of a supercell with a vacancy (63 atoms, 1 defect position): 33 s on 16 vCPUs (AMD EPYC).", "r²SCAN relaxation in a fixed cell, 3 runs (9 k-points): from 34 s (64 atoms, 5 steps) to 1.8 min (63 atoms, spin-polarised, 5 steps) on 16 vCPUs (AMD EPYC), summing to 3.2 min.", "r²SCAN single point, 4 runs (63 atoms, spin-polarised): from 52 s (9 k-points) to 79 s (16 k-points) on 16 vCPUs (AMD EPYC), summing to 4.1 min.", "r²SCAN single point, 2 runs (8 atoms): 9 s (72 k-points) and 12 s (128 k-points) on 4 vCPUs (AMD EPYC).", "Together these used 2.1 vCPU-hours.", "Its runs, timed or not, include those on the perfect crystal, but not any shared ones behind its element's energy."]}}